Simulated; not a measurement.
{"material": "P6₃/mmc Be(0001) on Pnma ZrPtGe(001)", "family": "joints between two conductors", "design": {"substrate": "ZrPtGe", "film": "Be", "fit": 1}, "method": "One abrupt interface between two stoichiometric slabs in vacuum, at 0 K, with the film strained to the substrate. Indices are on the axes of each space group's standard setting. Each crystal was relaxed beforehand in r²SCAN+rVV10 in VASP. The learned potential PET-MAD ranked its faces and endings, and with D3 chose the arrangement, and but for magnetic metals and some other magnets set the film's thinning and inner displacements and each slab's far face, which DFT holds as they are. r²SCAN+rVV10 in our DFT code (PAW, 480 eV, dipole correction) relaxed up to 6 Å on each side of the interface, and the same atoms of each slab alone, for up to three pairs of endings. The values are those of the pair with the highest work of separation less the cost of its two cuts, which is the potential's less what the bare slabs gain in DFT.", "check_against_measurements": {"summary": "The works were compared with published values for 30 pairs. The 6 pairs of solid elements, whose values rest on estimated surface energies, were 0.27 J/m² off (root mean square), but the 24 of a metal on a carbide, nitride or boride, mostly measured as liquid drops and then raised by 28% (the median by which the solid metals' calculated surface energies exceed their liquids' measured surface tensions), were 1.3 J/m² too high on average, and their differences hardly beat predicting none (1.15 against 1.26 J/m²). The work functions of 41 faces, nearly all of elements, were 0.31 eV off, and 0.11 eV too low on average. Works between other compounds, and the distance, are unchecked. About a fifth of the library was added after this comparison: most of its magnets, ordered alloys and semimetals, every crystal of over 24 atoms, and those with Pr, Nd or a noble gas.", "properties": {"work of separation": {"bar": "missed, with an error in a change of 1.18 J/m², against a bar of 0.45 and 1.44 for predicting no change", "least_change_taken_as_resolved": "1.45 J/m²"}, "contact potential": {"bar": "missed, with an error in a change of 0.41 eV, against a bar of 0.30 and 0.82 for predicting no change", "least_change_taken_as_resolved": "0.45 eV"}}}, "warnings": ["Nothing tests how far the two crystals would react in time, or whether this interface could be grown. Other faces, endings or oxygen contents can give very different values."], "substrate": {"formula": "ZrPtGe", "space_group": "Pnma", "lattice_lengths_A": [6.677, 3.977, 7.685], "face": "(001)", "cells_in_the_ending": 1, "outer_planes_before_relaxing": "Pt, Pt at 1.0 Å, Ge at 1.4 Å, Zr at 1.9 Å", "on_the_relaxed_bare_face": "each element's outermost atom lies at a depth of 0.0 Å for Pt, 0.6 Å for Ge and 1.4 Å for Zr", "bare_work_function_eV": 4.73}, "film": {"formula": "Be", "space_group": "P6_3/mmc", "lattice_lengths_A": [2.261, 2.261, 3.574], "face": "(0001)", "cells_in_the_ending": 1, "outer_planes_before_relaxing": "Be, Be at 1.8 Å", "note": "The lattice lengths are the unstrained crystal's, and the bare levels the strained film's.", "bare_work_function_eV": 5.38}, "fit": "6 cells of Be(0001) on 1 of ZrPtGe(001), with [1-100] along [010], in 26.6 Å² and 54 atoms; the film is strained by +1.6% and −1.6% in the plane and +0.1% along its normal", "values": {"work_of_separation_J_per_m2": 3.22, "shortest_distance_across_A": 2.11, "contact_potential_eV": 0.65}, "standard_errors": {"work_of_separation_J_per_m2": 0.02, "contact_potential_eV": 0.11, "shortest_distance_across_A": 0.04}, "definitions": {"work_of_separation_J_per_m2": "The energy to part the interface into two relaxed slabs, with the film still strained.", "shortest_distance_across_A": "The shortest distance between an atom of the substrate and one of the film.", "contact_potential_eV": "The film's work function less the substrate's, on the bare faces that join.", "standard_errors": "Rough allowances for tied endings, a field in a slab, charge in r²SCAN's bands or a semimetal's gap on the k-mesh. They aren't statistical, and leave out the method's own error."}, "search": ["the learned potential PET-MAD, with D3's dispersion, relaxed 30 placings of 3 pairs of endings, and has a work of separation of 3.38 J/m² for this one", "ZrPtGe ends, before relaxing and in one cell of its face, in Pt, Pt at 1.0 Å, Ge at 1.4 Å, Zr at 1.9 Å", "Be ends, before relaxing and in one cell of its face, in Be, Be at 1.8 Å"], "other_endings": ["in the same DFT with ZrPtGe ending in Pt, Ge at 0.4 Å, Zr at 0.9 Å, Zr at 1.9 Å, which ranks 0.00 J/m² behind: contact potential +0.87 eV and work of separation 3.18 J/m², with a bare work function of 4.51 eV for ZrPtGe and Be–Pt nearest across (its joined cell's furthest atom, of Be, moved 0.34 Å)", "in the same DFT with ZrPtGe ending in Ge, Zr at 0.5 Å, Zr at 1.5 Å, Ge at 2.0 Å, which ranks 0.82 J/m² behind: contact potential +1.40 eV and work of separation 2.39 J/m², with a bare work function of 3.99 eV for ZrPtGe and Be–Ge nearest across (its joined cell's furthest atom, of Ge, moved 0.27 Å)", "another pair of endings ties with the first, in this ranking or in the potential's alone, so its values could have come first"], "bonding": "shortest distance across 2.11 Å (Be–Pt, the film's atom first); contacts within 1.17 times their covalent radii and 0.7 Å of both atoms' shortest: Be–Pt 26.4 per nm² at 2.11–2.49 Å, Be–Zr 11.3 per nm² at 2.88–3.08 Å", "structure": {"cell_A": [[3.977, 0.0, 0.0], [0.0, 6.677, 0.0], [0.0, 0.0, 34.56]], "symbols": "Ge Zr Zr Ge Pt Pt Ge Zr Zr Ge Pt Pt Ge Zr Zr Ge Pt Pt Be Be Be Be Be Be Be Be Be Be Be Be Be Be Be Be Be Be Be Be Be Be Be Be Be Be Be Be Be Be Be Be Be Be Be Be", "substrate_atoms": 18, "positions_from_the_learned_potential_A": [[0.99, 1.61, 6.63], [2.98, 3.36, 7.28], [2.98, 0.26, 8.07], [0.99, 5.02, 8.36], [0.99, 2.38, 9.14], [2.98, 4.33, 10.0], [2.98, 1.68, 10.47], [0.99, 6.44, 10.87], [0.99, 3.16, 11.96], [2.98, 5.06, 12.41], [2.98, 0.96, 12.86], [0.99, 5.73, 13.81], [1.0, 1.55, 14.34], [2.99, 3.44, 14.65], [2.99, 0.33, 16.21], [1.02, 4.87, 16.08], [1.0, 2.21, 16.82], [3.02, 4.33, 17.35], [3.22, 0.75, 27.93], [2.53, 1.87, 26.1], [3.22, 0.75, 24.32], [2.53, 1.85, 22.53], [3.25, 0.76, 20.67], [2.6, 1.89, 18.63], [3.22, 2.98, 27.93], [2.53, 4.09, 26.1], [3.22, 2.98, 24.32], [2.54, 4.1, 22.56], [3.24, 2.94, 20.84], [2.45, 4.04, 19.35], [1.23, 1.86, 27.93], [0.54, 2.98, 26.1], [1.23, 1.87, 24.32], [0.55, 2.97, 22.56], [1.27, 1.9, 20.7], [0.49, 3.06, 18.96], [3.22, 5.2, 27.93], [2.53, 6.32, 26.1], [3.22, 5.2, 24.32], [2.53, 6.33, 22.55], [3.23, 5.25, 20.84], [2.66, 6.26, 18.9], [1.23, 4.09, 27.93], [0.54, 5.2, 26.1], [1.23, 4.09, 24.32], [0.55, 5.22, 22.54], [1.14, 4.1, 20.83], [0.68, 5.23, 18.78], [1.23, 6.31, 27.93], [0.54, 0.75, 26.1], [1.23, 6.32, 24.32], [0.54, 0.76, 22.51], [1.28, 6.32, 20.64], [0.64, 0.77, 18.71]], "relaxed_positions_A": [[0.99, 1.61, 6.63], [2.98, 3.36, 7.28], [2.98, 0.26, 8.07], [0.99, 5.02, 8.36], [0.99, 2.38, 9.14], [2.98, 4.33, 10.0], [2.98, 1.68, 10.47], [0.99, 6.44, 10.87], [0.99, 3.16, 11.96], [2.98, 5.07, 12.42], [3.0, 0.97, 12.87], [0.99, 5.73, 13.81], [1.01, 1.57, 14.33], [2.99, 3.48, 14.65], [3.0, 0.27, 16.1], [1.03, 4.87, 16.1], [0.99, 2.18, 16.8], [3.05, 4.3, 17.39], [3.2, 0.77, 28.0], [2.52, 1.89, 26.17], [3.21, 0.77, 24.39], [2.52, 1.87, 22.57], [3.23, 0.79, 20.65], [2.59, 1.87, 18.56], [3.2, 3.0, 28.0], [2.52, 4.11, 26.17], [3.21, 3.0, 24.39], [2.52, 4.11, 22.62], [3.23, 2.95, 20.88], [2.4, 4.03, 19.38], [1.21, 1.88, 28.0], [0.53, 3.0, 26.17], [1.22, 1.89, 24.39], [0.54, 2.98, 22.61], [1.28, 1.93, 20.7], [0.47, 3.05, 18.97], [3.2, 5.22, 28.0], [2.52, 6.34, 26.17], [3.21, 5.22, 24.39], [2.52, 6.35, 22.58], [3.21, 5.25, 20.87], [2.61, 6.25, 18.87], [1.21, 4.11, 28.0], [0.53, 5.22, 26.17], [1.22, 4.11, 24.39], [0.54, 5.24, 22.59], [1.1, 4.11, 20.86], [0.6, 5.2, 18.89], [1.21, 6.33, 28.0], [0.53, 0.77, 26.17], [1.22, 6.34, 24.39], [0.53, 0.77, 22.54], [1.26, 6.32, 20.65], [0.6, 0.76, 18.7]], "largest_force_eV_per_A": 0.034}, "run_times": ["structure search with the learned potential PET-MAD and D3 (54 atoms): 97 s on 16 vCPUs (Intel Xeon).", "r²SCAN+rVV10 relaxation of a slab in our DFT code, 7 runs (18 to 54 atoms): 22 to 81 s each on 16 vCPUs (AMD EPYC, Intel Xeon).", "r²SCAN+rVV10 single point of a slab in our DFT code, 7 runs (18 to 54 atoms): 19 to 60 s each on 16 vCPUs (AMD EPYC, Intel Xeon)."]}